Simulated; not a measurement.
{"material": "amorphous SiO₂/largely crystalline HfO₂ with an oxide layer of 75% Li and 25% Pr", "family": "dipole layers between amorphous silica and largely crystalline hafnia", "design": {"dopant": "Pr", "codopant": "Li", "share": 75}, "added_cations_1e14_per_cm2": {"Li": 5.44, "Pr": 1.81}, "method": "Learned potentials made this structure. NEP89 quenched the two films, and PET-MAD relaxed them, and then, with every mass set to 25 u, melted the middle of the stack at 5000 K, held it at 3200 K for 4.5 ps, cooled it to 1400 K in 9 ps and then to 100 K, and relaxed it. r²SCAN in our DFT code at 500 eV (PAW, Γ point, dipole correction) then relaxed it for up to 12 steps, towards 0.12 eV/Å. Atoms tagged 0 stayed where the potentials put them, and those tagged 2 moved as one body. The undoped stacks' and crystalline oxides' values were calculated beforehand in our DFT code, with the same PAW files. A threshold shift is the vacuum step of a blank, which is the same stack with a layer of HfO₂, less this stack's. The learned potential is poor for open 4f shells, so it melted La in place of Pr, and only the DFT relaxation tells the two apart. There Pr is trivalent, with its 4f electrons held in the core, so their levels are left out of the gap.", "check_against_measurements": "This method missed its check: for six elements, differences between mean shifts were 0.32 V off, where 0.25 was allowed and predicting no change gives 0.44. That supports a large change's direction, and not its size. The other quantities are unchecked. No measured shift was compared for Li. No measured shift was compared for Pr.", "limits": "There is no silicon channel, gate metal or fixed charge, and the layer was put at the interface by hand. The potentials have no explicit long-range electrostatics. PET-MAD's energies favour large dipoles more than r²SCAN's do, so it probably exaggerates differences between layers. The slab's free faces can set its gap. The melt's height is fixed by an assumed volume for each oxide, which the added thickness mostly repeats.", "note": "This is one small glass. Its step scatters from glass to glass by 0.6 to 1.2 V, depending on the layer, so only the mean of many is a prediction. A state's shares are as our DFT code divides it among the atoms, and another division would give other shares.", "caution": "Some of these results are doubtful; see the notes after them.", "zero_of_the_shifts": "The blank only adds HfO₂ to HfO₂, which should shift nothing, yet its vacuum step lies 0.26 ± 0.05 V from that of the stack with no layer, for an unknown cause. So the zero of these shifts is unsure by about that much, and those from the blank were mostly more negative than the measured ones.", "threshold_shift_of_all_cells_V": {"mean": -0.906, "standard_error": 0.068, "cells": 128, "mean_from_the_stack_with_no_layer": -0.641}, "r2SCAN": {"vacuum_step_hafnia_less_silica_eV": -1.35, "slab_gap_eV": 4.187, "highest_filled_state_shares": {"O": 0.91, "Si": 0.04, "Hf": 0.0, "Li": 0.04, "Pr": 0.0}, "lowest_empty_state_shares": {"O": 0.42, "Si": 0.0, "Hf": 0.54, "Li": 0.04, "Pr": 0.0}, "threshold_shift_V": -0.556, "largest_force_left_eV_per_angstrom": 0.067, "dopants": {"Li": {"effective_coordination_number": 2.83, "oxygen_bond_angstrom": 1.891, "share_of_its_oxygens_on_Si": 0.38, "share_of_its_oxygens_on_Hf": 0.69}, "Pr": {"effective_coordination_number": 4.96, "oxygen_bond_angstrom": 2.37, "share_of_its_oxygens_on_Si": 0.5, "share_of_its_oxygens_on_Hf": 0.7}}, "Si_O_Si_bridges": 41, "oxygens_on_one_Si": 14, "O_O_bonds": 0}, "structure_from_the_learned_potentials": {"cell_angstrom": [10.5, 10.5, 28.0], "elements": "O O O O O Si O Si O O O O Si O Si O Si O Si O O O O Si O Si Si Si O Si O O O Si O Si Si O Si Si O O Si O O Si O Si O O O O O O O Si Si O O O O Si O O O O O O Si O O Si O Hf O O O O Hf Hf O O Hf O O Hf O O Hf O Hf O O O O O Hf O Hf O O O O O O O Hf O O O Hf Hf Hf O O Hf O Hf Hf O O O Hf Hf Hf O O O O O O Hf Hf Hf O O Hf O O O O O O Hf Li Pr Li O O O O O Pr Li Li Li Li O", "tags": "00010111010101100110000000010110111000000010110111001100010111111011110112222121121122112121222212112222122121122112121222111122211211121111121211111111111111", "positions_angstrom": [[1.98, 3.914, 8.137], [7.871, 2.614, 8.255], [5.545, 5.747, 6.759], [5.077, 7.86, 10.551], [4.013, 0.08, 6.179], [4.253, 0.477, 14.116], [4.251, 5.348, 10.728], [0.78, 5.49, 11.806], [9.98, 6.447, 5.377], [7.248, 5.69, 14.92], [4.756, 4.007, 8.526], [6.765, 0.926, 11.853], [0.583, 4.335, 8.866], [7.115, 9.484, 10.155], [9.089, 9.576, 13.957], [0.914, 9.46, 9.116], [7.845, 2.907, 6.64], [3.777, 7.036, 12.719], [2.999, 1.207, 9.939], [8.814, 4.104, 6.118], [8.344, 1.584, 5.804], [6.611, 7.559, 8.436], [1.002, 4.284, 5.723], [5.262, 9.753, 6.795], [1.362, 9.98, 6.602], [8.335, 0.04, 6.327], [10.143, 5.045, 6.217], [6.432, 5.104, 13.61], [5.351, 8.254, 6.171], [3.933, 8.06, 14.011], [4.459, 0.686, 10.498], [2.798, 0.661, 8.43], [9.624, 2.464, 13.068], [7.882, 10.486, 11.172], [1.96, 3.233, 14.678], [9.176, 7.733, 6.015], [5.084, 4.227, 6.957], [10.095, 8.07, 7.312], [2.203, 3.553, 6.549], [0.196, 9.522, 7.668], [6.27, 3.27, 6.389], [4.989, 9.603, 8.382], [5.315, 1.575, 11.559], [9.394, 0.018, 7.582], [8.878, 0.959, 10.241], [4.392, 3.858, 10.084], [2.123, 1.965, 6.244], [4.873, 6.598, 11.562], [4.98, 4.529, 13.977], [6.227, 6.185, 12.364], [6.756, 10.362, 6.666], [8.835, 9.25, 5.398], [0.911, 7.069, 11.918], [8.796, 9.755, 12.306], [10.26, 2.956, 9.039], [2.582, 0.539, 6.831], [6.294, 7.138, 6.888], [9.119, 7.996, 14.468], [7.734, 7.048, 6.208], [1.956, 4.546, 12.448], [8.434, 3.454, 10.793], [8.834, 3.683, 12.368], [10.372, 3.105, 16.655], [9.838, 4.982, 12.457], [1.791, 0.829, 10.931], [10.331, 5.324, 7.82], [3.113, 2.853, 10.184], [0.781, 5.118, 10.22], [8.805, 2.485, 9.572], [5.523, 3.064, 10.953], [3.7, 4.014, 6.14], [5.913, 8.672, 9.408], [5.192, 0.767, 15.345], [1.681, 7.651, 21.095], [5.179, 0.968, 22.623], [10.431, 1.281, 20.797], [5.178, 3.775, 22.561], [2.461, 8.342, 14.668], [8.682, 2.401, 21.09], [4.929, 1.347, 17.219], [1.42, 5.949, 14.753], [1.679, 0.968, 22.618], [3.268, 3.931, 18.432], [4.424, 1.592, 12.928], [5.182, 9.028, 22.569], [5.182, 7.652, 21.1], [0.13, 10.18, 14.26], [8.467, 10.167, 18.009], [3.432, 10.317, 22.195], [1.657, 8.357, 19.027], [10.433, 10.319, 22.193], [4.885, 7.295, 15.033], [3.43, 1.282, 20.803], [8.681, 6.216, 22.62], [5.176, 6.214, 22.623], [6.935, 9.06, 20.618], [3.583, 9.022, 18.554], [10.431, 6.534, 20.801], [10.096, 4.192, 18.253], [0.464, 8.252, 16.684], [1.679, 6.215, 22.616], [3.43, 6.535, 20.8], [1.677, 3.775, 22.556], [6.93, 6.536, 20.808], [5.048, 2.553, 19.011], [3.424, 3.805, 20.606], [10.428, 5.064, 22.185], [3.037, 10.4, 17.22], [10.43, 9.055, 20.615], [6.938, 7.587, 16.932], [8.501, 6.749, 15.944], [3.427, 5.065, 22.187], [5.18, 2.4, 21.094], [10.131, 5.741, 16.571], [6.679, 2.389, 16.994], [6.932, 10.318, 22.199], [1.548, 5.17, 18.25], [1.68, 2.4, 21.087], [2.994, 4.788, 14.232], [1.684, 9.026, 22.564], [8.679, 3.776, 22.559], [10.426, 3.806, 20.602], [4.995, 6.579, 16.925], [7.032, 8.89, 18.502], [10.312, 9.156, 18.443], [5.239, 4.975, 18.134], [6.929, 3.809, 20.608], [6.931, 1.286, 20.809], [8.682, 9.027, 22.572], [7.449, 3.936, 13.12], [5.42, 10.19, 18.298], [6.929, 5.066, 22.192], [6.875, 3.72, 18.497], [1.605, 6.462, 16.666], [8.8, 7.843, 18.962], [8.686, 0.969, 22.62], [1.539, 9.84, 15.728], [1.716, 2.69, 19.032], [3.385, 5.257, 16.35], [5.2, 7.713, 18.902], [8.707, 2.708, 18.933], [3.439, 9.058, 20.613], [8.082, 10.422, 14.83], [8.682, 7.654, 21.1], [0.257, 0.304, 10.076], [1.327, 1.907, 12.922], [0.862, 7.485, 13.703], [8.221, 5.054, 17.925], [2.668, 0.579, 14.525], [3.303, 7.616, 17.194], [0.45, 0.26, 17.253], [4.519, 9.488, 13.492], [8.751, 1.376, 16.409], [0.203, 4.345, 15.115], [1.88, 1.172, 18.098], [1.021, 8.066, 10.337], [1.655, 2.617, 16.292], [3.354, 2.552, 17.024]]}, "structure_after_r2SCAN": {"cell_angstrom": [10.5, 10.5, 28.0], "elements": "O O O O O Si O Si O O O O Si O Si O Si O Si O O O O Si O Si Si Si O Si O O O Si O Si Si O Si Si O O Si O O Si O Si O O O O O O O Si Si O O O O Si O O O O O O Si O O Si O Hf O O O O Hf Hf O O Hf O O Hf O O Hf O Hf O O O O O Hf O Hf O O O O O O O Hf O O O Hf Hf Hf O O Hf O Hf Hf O O O Hf Hf Hf O O O O O O Hf Hf Hf O O Hf O O O O O O Hf Li Pr Li O O O O O Pr Li Li Li Li O", "tags": "00010111010101100110000000010110111000000010110111001100010111111011110112222121121122112121222212112222122121122112121222111122211211121111121211111111111111", "positions_angstrom": [[1.98, 3.914, 8.137], [7.871, 2.614, 8.255], [5.545, 5.747, 6.759], [5.024, 7.946, 10.506], [4.013, 0.08, 6.179], [4.144, 0.731, 13.95], [4.142, 5.452, 10.667], [0.713, 5.655, 11.755], [9.98, 6.447, 5.377], [7.062, 5.951, 14.863], [4.756, 4.007, 8.526], [6.747, 1.061, 11.776], [0.583, 4.335, 8.866], [7.1, 9.541, 10.108], [8.955, 9.846, 13.908], [0.914, 9.46, 9.116], [7.845, 2.907, 6.64], [3.642, 7.23, 12.61], [2.99, 1.248, 9.928], [8.814, 4.104, 6.118], [8.344, 1.584, 5.804], [6.611, 7.559, 8.436], [1.002, 4.284, 5.723], [5.262, 9.753, 6.795], [1.362, 9.98, 6.602], [8.335, 0.04, 6.327], [10.143, 5.045, 6.217], [6.33, 5.256, 13.572], [5.351, 8.254, 6.171], [3.758, 8.339, 13.844], [4.496, 0.807, 10.414], [2.798, 0.661, 8.43], [9.615, 2.622, 13.005], [7.832, 10.568, 11.117], [1.848, 3.55, 14.608], [9.176, 7.733, 6.015], [5.084, 4.227, 6.957], [10.095, 8.07, 7.312], [2.203, 3.553, 6.549], [0.196, 9.522, 7.668], [6.27, 3.27, 6.389], [4.989, 9.603, 8.382], [5.326, 1.727, 11.464], [9.394, 0.018, 7.582], [8.873, 1.012, 10.226], [4.339, 3.956, 10.067], [2.123, 1.965, 6.244], [4.759, 6.708, 11.509], [4.875, 4.681, 13.944], [6.112, 6.287, 12.302], [6.756, 10.362, 6.666], [8.835, 9.25, 5.398], [0.807, 7.225, 11.798], [8.682, 9.828, 12.264], [10.26, 2.956, 9.039], [2.582, 0.539, 6.831], [6.294, 7.138, 6.888], [8.926, 8.302, 14.479], [7.734, 7.048, 6.208], [1.938, 4.776, 12.396], [8.411, 3.547, 10.76], [8.788, 3.822, 12.333], [10.162, 3.671, 16.441], [9.788, 5.128, 12.43], [1.81, 0.851, 10.931], [10.331, 5.324, 7.82], [3.068, 2.918, 10.227], [0.745, 5.136, 10.209], [8.796, 2.528, 9.573], [5.535, 3.224, 10.891], [3.7, 4.014, 6.14], [5.919, 8.695, 9.385], [5.026, 1.027, 15.234], [1.48, 8.354, 20.869], [4.978, 1.671, 22.397], [10.23, 1.984, 20.57], [4.977, 4.478, 22.335], [2.303, 8.668, 14.52], [8.481, 3.104, 20.864], [4.751, 1.919, 16.983], [1.288, 6.28, 14.592], [1.478, 1.671, 22.392], [3.104, 4.536, 18.186], [4.41, 1.845, 12.797], [4.982, 9.731, 22.343], [4.981, 8.355, 20.873], [0.009, 10.412, 14.08], [8.271, 10.823, 17.807], [3.231, 11.02, 21.968], [1.463, 9.046, 18.835], [10.232, 11.022, 21.966], [4.714, 7.586, 14.876], [3.23, 1.986, 20.577], [8.48, 6.919, 22.394], [4.975, 6.918, 22.396], [6.734, 9.763, 20.392], [3.382, 9.641, 18.337], [10.23, 7.238, 20.575], [9.984, 4.766, 18.036], [0.354, 8.791, 16.543], [1.478, 6.918, 22.39], [3.23, 7.238, 20.574], [1.476, 4.478, 22.329], [6.729, 7.239, 20.581], [4.882, 3.172, 18.782], [3.223, 4.508, 20.379], [10.227, 5.767, 21.959], [2.828, 10.998, 17.022], [10.23, 9.758, 20.388], [6.708, 8.171, 16.748], [8.225, 7.072, 15.939], [3.226, 5.768, 21.961], [4.979, 3.104, 20.868], [10.011, 6.289, 16.471], [6.5, 2.96, 16.74], [6.731, 11.021, 21.973], [1.396, 5.795, 18.098], [1.479, 3.103, 20.861], [2.902, 5.089, 14.24], [1.483, 9.729, 22.338], [8.479, 4.48, 22.333], [10.225, 4.509, 20.376], [4.834, 7.17, 16.832], [6.834, 9.545, 18.272], [10.115, 9.771, 18.199], [5.07, 5.587, 18.02], [6.728, 4.512, 20.382], [6.73, 1.989, 20.583], [8.482, 9.73, 22.346], [7.408, 4.115, 13.127], [5.213, 10.824, 18.132], [6.728, 5.769, 21.966], [6.691, 4.289, 18.26], [1.45, 7.0, 16.44], [8.596, 8.485, 18.728], [8.485, 1.672, 22.394], [1.387, 10.286, 15.519], [1.459, 3.323, 18.769], [3.227, 5.751, 16.274], [5.018, 8.361, 18.712], [8.513, 3.371, 18.724], [3.239, 9.762, 20.387], [7.985, 10.8, 14.713], [8.481, 8.357, 20.874], [0.247, 0.195, 10.222], [1.382, 2.35, 12.681], [0.687, 7.82, 13.524], [7.988, 5.666, 17.623], [2.548, 0.904, 14.244], [3.127, 8.194, 17.016], [0.25, 0.844, 16.954], [4.391, 9.742, 13.326], [8.567, 1.942, 16.145], [0.066, 4.788, 14.881], [1.654, 1.701, 17.962], [1.123, 8.055, 10.212], [1.391, 3.01, 16.215], [3.192, 3.118, 16.824]]}, "notes_on_the_results": {"known_limit": "Where our DFT code holds a lanthanide's 4f shell in the core, it uses pslibrary's PAW files with an added f projector. That projector was set by agreement with VASP, so a repeat in VASP isn't wholly independent. "}, "run_times": ["melt and quench of 2 cells with the learned potential PET-MAD, 64 runs (158 atoms): 2,025 to 6,160 s each on 4 vCPUs (AMD EPYC, Intel Xeon).", "r²SCAN relaxation in our DFT code, 128 runs (158 atoms): 114 to 981 s each on 16 vCPUs (AMD EPYC, Intel Xeon).", "HSE06 single point in our DFT code, 4 runs (158 atoms): 711 to 928 s each on 16 vCPUs (Intel Xeon)."]}